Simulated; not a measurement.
{"material": "AuPb₂ on β-Ga₂O₃(010)", "family": "contacts to zinc oxide and gallium oxide", "design": {"semiconductor": "beta-Ga2O3", "face": "(010)", "contact": "AuPb2"}, "name": "AuPb₂ on β-Ga₂O₃(010)", "semiconductor": "beta-Ga2O3", "semiconductor_face": "(010)", "contact": "AuPb2", "contact_structure": "relaxed from COD 9009123", "contact_space_group": "I4/mcm", "spin": "none, so any magnetic order is left out", "terminating_element": null, "segregated_element": null, "method": "Periodic cells of alternating semiconductor and contact, each with two interfaces and its own orientation of the contact, which takes the strain. The learned potential PET-MAD chose each cell's endings and arrangement. The DFT code then relaxed all but the semiconductor's middle in r²SCAN (PAW, 480 eV). A barrier joins r²SCAN's Fermi level to the bulk's HSE06 band edges through the electrostatic potential in that middle. It and the interface energy are means of the cell's two interfaces. The interface energy is against the bulk semiconductor and the strained contact, whose strain energy is the learned potential's, at the chemical potentials given, which are in the middle of any range that is left free, and against the pure element for any added atoms. That with no reservoir has each cell at the potentials that favour it least, of those that the two crystals allow. A relaxation has settled once its forces are under 0.12 eV/Å and the next step promises under 0.03 eV, or once they are under 0.35 eV/Å and two steps have gained under 0.03 eV.", "check_against_measurements": {"summary": "This method failed its comparison with measurements on such contacts. Against published electron barriers of 28 contacts on ZnO and β-Ga₂O₃, it was 0.57 eV off (root mean square), and 0.28 eV too low on average. The difference between two contacts was 0.75 eV off, which is worse than the 0.25 eV of predicting none, as it makes barriers vary with the metal far more than measured ones do. Compounds and interface energies are unchecked. That comparison came before the search was made to favour stoichiometric faces, and a rerun of most of its cases was still worse than predicting none. The calculated gaps of ZnO and β-Ga₂O₃ are only 2.50 and 4.19 eV, against a measured 3.35 (as quoted in Allen's thesis, University of Canterbury, 2008) and 4.88 (as quoted by Mock et al., Physical Review B 96, 245205, 2017), so hole barriers are probably too low. So these values are this method's, and aren't known to be a real contact's.", "properties": {}}, "notes": ["every interface is clean and at 0 K; the search lets the outer 3 to 4 Å of each crystal mix, which for a reactive metal can take up most or all of the contact, as that may be only 11 Å thick", "the search is short and can miss the lowest arrangement, and the barriers have no image lowering or band bending", "the k-mesh is shifted to leave out the zone's centre, so states at a band's very edge aren't sampled; a negative barrier means that the Fermi level lies in the band, and its size is rough", "in choosing the cells, any more or less O than a stoichiometric face has was priced at whichever end of the semiconductor's range of chemical potentials favours it least"], "caution": "Some of these results are doubtful; see the notes after them.", "electron_barrier_eV": 0.73, "hole_barrier_eV": 3.45, "hse06_band_gap_eV": 4.19, "interface_energy_J_per_m2": 1.36, "interface_energy_with_no_reservoir_J_per_m2": 1.38, "values_are": "means over the cells", "cells_without_a_result": 0, "barrier_standard_error_eV": 0.16, "barrier_standard_error_is": "from the 0.27 eV by which such a contact's cells usually scatter", "chemical_potentials_against_the_elements_eV": {"Ga": -2.61, "O": -1.74, "Au": -0.12, "Pb": -0.06}, "cells": [{"contact_face": "(101)", "contact_strains_percent": [2.6, -2.8], "area_angstrom2": 69.1, "formula": "Au13Ga64O96Pb24", "electron_barrier_eV": 0.87, "hole_barrier_eV": 3.32, "interface_energy_J_per_m2": 1.34, "rough_electron_barriers_at_the_semiconductors_upper_and_lower_faces_from_the_field_in_its_middle_eV": [0.92, 0.81], "k_mesh": [6, 2, 1], "largest_force_eV_per_angstrom": 0.102, "relaxation_settled": true, "thickest_mixed_layer_angstrom": 0.0, "contact_atoms": 37, "contact_atoms_over_3.6_angstrom_from_the_semiconductors": 24, "structure_from_the_learned_potential": {"lattice_angstrom": [[5.808, 0.0, 0.0], [2.884, 11.902, 0.0], [-0.109, -3.55, 39.253]], "species": ["Pb", "Pb", "Au", "Au", "Pb", "Pb", "Au", "Au", "Au", "Pb", "Pb", "Pb", "Pb", "Ga", "O", "Ga", "O", "O", "O", "O", "O", "Ga", "Ga", "O", "O", "Ga", "O", "Ga", "O", "Ga", "Ga", "O", "O", "Ga", "Ga", "O", "O", "O", "O", "O", "O", "Ga", "Ga", "O", "O", "O", "O", "Ga", "Ga", "Ga", "O", "O", "Ga", "Ga", "Ga", "Ga", "Ga", "O", "O", "O", "O", "O", "O", "Ga", "Ga", "Ga", "Ga", "O", "O", "O", "O", "O", "O", "Ga", "Ga", "Ga", "Ga", "O", "O", "O", "O", "O", "O", "Ga", "Ga", "Ga", "Ga", "O", "O", "O", "O", "O", "O", "Ga", "Ga", "Ga", "Ga", "O", "O", "O", "O", "O", "O", "Ga", "Ga", "Ga", "Ga", "O", "O", "O", "O", "O", "O", "Ga", "Ga", "Ga", "Ga", "O", "O", "O", "O", "O", "O", "Ga", "Ga", "Ga", "Ga", "O", "O", "O", "O", "O", "O", "Ga", "Ga", "Ga", "Ga", "O", "O", "O", "O", "O", "O", "Ga", "Ga", "O", "O", "O", "Ga", "Ga", "O", "O", "O", "O", "O", "Ga", "Ga", "O", "O", "Ga", "Ga", "O", "O", "Ga", "Ga", "O", "O", "O", "O", "O", "O", "Ga", "Ga", "Pb", "Pb", "Pb", "Pb", "Au", "Au", "Pb", "Pb", "Au", "Au", "Pb", "Pb", "Pb", "Pb", "Au", "Au", "Pb", "Pb", "Pb", "Pb", "Au", "Au", "Pb", "Pb"], "cartesian_positions_angstrom": [[7.221, 7.336, -17.621], [5.722, 1.318, -17.382], [2.832, 0.438, -17.144], [4.445, 6.41, -17.122], [4.098, 9.525, -16.945], [2.752, 3.998, -16.581], [4.297, 0.83, -14.822], [4.57, 11.268, -14.736], [5.327, 7.896, -14.677], [2.642, 6.699, -14.442], [5.598, 5.019, -14.458], [1.289, 2.052, -14.041], [7.46, 9.954, -14.068], [4.4, 1.169, -12.344], [2.874, 2.322, -12.224], [4.402, 10.811, -12.293], [2.926, 5.846, -12.228], [5.862, 5.847, -12.226], [2.818, 9.881, -12.121], [5.967, 2.12, -12.073], [5.953, 9.762, -12.102], [5.712, 7.761, -12.086], [3.005, 4.1, -11.754], [4.318, 0.111, -10.798], [4.42, 11.873, -10.748], [2.89, 6.961, -10.716], [7.135, 7.954, -10.713], [7.339, 10.042, -10.692], [4.493, 7.84, -10.651], [5.834, 4.934, -10.648], [1.326, 1.88, -10.585], [1.574, 3.899, -10.522], [4.286, 3.976, -10.444], [4.336, 1.056, -9.192], [4.344, 10.834, -9.191], [5.926, 9.834, -9.19], [2.715, 9.988, -9.174], [2.759, 2.054, -9.14], [2.865, 5.99, -9.133], [5.954, 1.916, -9.095], [5.875, 5.928, -9.1], [5.713, 7.849, -9.093], [2.992, 4.06, -8.961], [4.294, 0.052, -7.642], [4.39, 11.826, -7.636], [7.12, 8.037, -7.635], [4.497, 7.934, -7.604], [2.892, 7.048, -7.615], [7.337, 10.032, -7.612], [5.815, 4.881, -7.585], [1.58, 3.874, -7.574], [4.219, 3.979, -7.526], [1.355, 1.849, -7.572], [4.341, 10.822, -6.082], [4.344, 1.062, -6.089], [2.977, 4.069, -6.028], [5.706, 7.85, -6.061], [2.728, 9.949, -6.097], [5.955, 1.942, -6.082], [5.928, 9.84, -6.1], [2.761, 2.053, -6.092], [2.848, 6.009, -6.097], [5.858, 5.919, -6.078], [5.802, 4.873, -4.557], [2.89, 7.029, -4.557], [7.328, 10.013, -4.557], [1.364, 1.888, -4.557], [4.192, 3.996, -4.557], [4.5, 7.906, -4.557], [1.58, 3.888, -4.557], [7.111, 8.013, -4.557], [4.309, 0.045, -4.557], [4.382, 11.857, -4.557], [4.339, 10.824, -3.038], [4.352, 1.078, -3.038], [2.982, 4.062, -3.038], [5.709, 7.839, -3.038], [2.729, 9.947, -3.038], [5.962, 1.955, -3.038], [5.926, 9.839, -3.038], [2.766, 2.062, -3.038], [2.847, 5.996, -3.038], [5.844, 5.906, -3.038], [5.802, 4.873, -1.519], [2.89, 7.029, -1.519], [7.328, 10.013, -1.519], [1.364, 1.888, -1.519], [4.192, 3.996, -1.519], [4.5, 7.906, -1.519], [1.58, 3.888, -1.519], [7.111, 8.013, -1.519], [4.309, 0.045, -1.519], [4.382, 11.857, -1.519], [4.339, 10.824, 0.0], [4.352, 1.078, 0.0], [2.982, 4.062, 0.0], [5.709, 7.839, 0.0], [2.729, 9.947, 0.0], [5.962, 1.955, 0.0], [5.926, 9.839, 0.0], [2.766, 2.062, 0.0], [2.847, 5.996, 0.0], [5.844, 5.906, 0.0], [5.802, 4.873, 1.519], [2.89, 7.029, 1.519], [7.328, 10.013, 1.519], [1.364, 1.888, 1.519], [4.192, 3.996, 1.519], [4.5, 7.906, 1.519], [1.58, 3.888, 1.519], [7.111, 8.013, 1.519], [4.309, 0.045, 1.519], [4.382, 11.857, 1.519], [4.339, 10.824, 3.038], [4.352, 1.078, 3.038], [2.982, 4.062, 3.038], [5.709, 7.839, 3.038], [2.729, 9.947, 3.038], [5.962, 1.955, 3.038], [5.926, 9.839, 3.038], [2.766, 2.062, 3.038], [2.847, 5.996, 3.038], [5.844, 5.906, 3.038], [5.802, 4.873, 4.557], [2.89, 7.029, 4.557], [7.328, 10.013, 4.557], [1.364, 1.888, 4.557], [4.192, 3.996, 4.557], [4.5, 7.906, 4.557], [1.58, 3.888, 4.557], [7.111, 8.013, 4.557], [4.309, 0.045, 4.557], [4.382, 11.857, 4.557], [4.341, 10.814, 6.08], [4.332, 1.069, 6.069], [2.986, 4.105, 6.056], [5.696, 7.825, 6.084], [2.736, 9.921, 6.091], [5.928, 1.969, 6.031], [5.922, 9.82, 6.111], [2.759, 2.07, 6.063], [2.846, 6.032, 6.107], [5.859, 5.904, 6.108], [1.354, 1.891, 7.463], [7.332, 10.001, 7.587], [4.204, 4.022, 7.568], [1.585, 3.896, 7.596], [4.277, 0.017, 7.584], [2.887, 7.041, 7.648], [5.816, 4.897, 7.656], [4.366, 11.851, 7.611], [7.108, 8.034, 7.682], [4.517, 7.89, 7.658], [5.88, 1.98, 8.933], [2.763, 2.052, 8.988], [3.02, 4.066, 9.072], [4.323, 1.043, 9.115], [2.816, 5.976, 9.159], [2.716, 10.023, 9.166], [5.684, 7.809, 9.205], [4.328, 10.896, 9.199], [5.828, 5.853, 9.258], [5.881, 9.875, 9.249], [1.354, 1.894, 10.261], [7.302, 10.117, 10.603], [4.17, 3.809, 10.568], [7.114, 8.053, 10.657], [4.397, 7.918, 10.671], [1.483, 3.682, 10.647], [4.286, 0.151, 10.698], [1.415, 0.132, 10.69], [2.828, 6.935, 10.768], [5.733, 4.754, 10.778], [2.951, 4.699, 12.473], [5.657, 7.897, 12.563], [4.418, 1.273, 12.779], [4.451, 11.185, 12.871], [7.453, 10.192, 13.194], [5.863, 5.15, 13.253], [1.52, 2.35, 14.559], [2.97, 8.175, 15.01], [8.585, 11.607, 15.424], [1.442, 5.615, 15.546], [4.322, 4.709, 15.752], [5.765, 10.596, 15.932], [4.212, 1.694, 17.031], [5.707, 7.603, 17.168], [2.824, 6.606, 17.761], [1.323, 0.717, 17.655], [1.294, 3.761, 17.986], [2.746, 9.846, 17.983], [4.304, 4.502, 19.398], [5.774, 10.566, 19.541], [4.163, 7.886, 19.847], [2.851, 1.787, 19.838], [7.07, 6.845, 20.369], [5.73, 0.771, 20.456]]}, "structure_relaxed_in_r2scan": {"lattice_angstrom": [[5.808, 0.0, 0.0], [2.884, 11.902, 0.0], [-0.116, -3.582, 39.208]], "species": ["Pb", "Pb", "Au", "Au", "Pb", "Pb", "Au", "Au", "Au", "Pb", "Pb", "Pb", "Pb", "Ga", "O", "Ga", "O", "O", "O", "O", "O", "Ga", "Ga", "O", "O", "Ga", "O", "Ga", "O", "Ga", "Ga", "O", "O", "Ga", "Ga", "O", "O", "O", "O", "O", "O", "Ga", "Ga", "O", "O", "O", "O", "Ga", "Ga", "Ga", "O", "O", "Ga", "Ga", "Ga", "Ga", "Ga", "O", "O", "O", "O", "O", "O", "Ga", "Ga", "Ga", "Ga", "O", "O", "O", "O", "O", "O", "Ga", "Ga", "Ga", "Ga", "O", "O", "O", "O", "O", "O", "Ga", "Ga", "Ga", "Ga", "O", "O", "O", "O", "O", "O", "Ga", "Ga", "Ga", "Ga", "O", "O", "O", "O", "O", "O", "Ga", "Ga", "Ga", "Ga", "O", "O", "O", "O", "O", "O", "Ga", "Ga", "Ga", "Ga", "O", "O", "O", "O", "O", "O", "Ga", "Ga", "Ga", "Ga", "O", "O", "O", "O", "O", "O", "Ga", "Ga", "Ga", "Ga", "O", "O", "O", "O", "O", "O", "Ga", "Ga", "O", "O", "O", "Ga", "Ga", "O", "O", "O", "O", "O", "Ga", "Ga", "O", "O", "Ga", "Ga", "O", "O", "Ga", "Ga", "O", "O", "O", "O", "O", "O", "Ga", "Ga", "Pb", "Pb", "Pb", "Pb", "Au", "Au", "Pb", "Pb", "Au", "Au", "Pb", "Pb", "Pb", "Pb", "Au", "Au", "Pb", "Pb", "Pb", "Pb", "Au", "Au", "Pb", "Pb"], "cartesian_positions_angstrom": [[7.147, 7.366, -17.646], [5.666, 1.41, -17.46], [2.822, 0.528, -17.122], [4.424, 6.451, -17.088], [4.014, 9.497, -16.915], [2.678, 4.117, -16.629], [4.288, 0.869, -14.792], [4.588, 11.286, -14.753], [5.388, 7.814, -14.664], [2.599, 6.731, -14.467], [5.568, 4.906, -14.379], [1.235, 2.03, -14.044], [7.439, 9.973, -14.103], [4.387, 1.182, -12.319], [2.835, 2.308, -12.176], [4.395, 10.815, -12.303], [2.927, 5.835, -12.22], [5.864, 5.829, -12.213], [2.813, 9.878, -12.136], [5.939, 2.157, -12.034], [5.944, 9.767, -12.088], [5.721, 7.761, -12.09], [3.004, 4.094, -11.749], [4.316, 0.105, -10.781], [4.409, 11.878, -10.747], [2.892, 6.95, -10.719], [7.135, 7.949, -10.692], [7.344, 10.036, -10.709], [4.496, 7.829, -10.647], [5.834, 4.923, -10.636], [1.334, 1.889, -10.59], [1.586, 3.907, -10.48], [4.281, 3.974, -10.424], [4.346, 1.053, -9.189], [4.347, 10.841, -9.2], [5.928, 9.835, -9.169], [2.717, 9.994, -9.173], [2.764, 2.047, -9.106], [2.866, 5.994, -9.12], [5.965, 1.908, -9.082], [5.871, 5.929, -9.089], [5.713, 7.849, -9.107], [2.992, 4.061, -8.961], [4.298, 0.044, -7.637], [4.39, 11.825, -7.634], [7.119, 8.036, -7.618], [4.503, 7.928, -7.598], [2.894, 7.046, -7.613], [7.337, 10.026, -7.624], [5.815, 4.888, -7.581], [1.582, 3.879, -7.553], [4.219, 3.987, -7.516], [1.364, 1.849, -7.576], [4.341, 10.823, -6.089], [4.348, 1.058, -6.096], [2.975, 4.065, -6.037], [5.709, 7.855, -6.072], [2.723, 9.958, -6.09], [5.962, 1.929, -6.074], [5.93, 9.844, -6.083], [2.763, 2.047, -6.074], [2.848, 6.007, -6.088], [5.855, 5.923, -6.067], [5.802, 4.873, -4.557], [2.89, 7.029, -4.557], [7.328, 10.013, -4.557], [1.364, 1.888, -4.557], [4.192, 3.996, -4.557], [4.5, 7.906, -4.557], [1.58, 3.888, -4.557], [7.111, 8.013, -4.557], [4.309, 0.045, -4.557], [4.382, 11.857, -4.557], [4.339, 10.824, -3.038], [4.352, 1.078, -3.038], [2.982, 4.062, -3.038], [5.709, 7.839, -3.038], [2.729, 9.947, -3.038], [5.962, 1.955, -3.038], [5.926, 9.839, -3.038], [2.766, 2.062, -3.038], [2.847, 5.996, -3.038], [5.844, 5.906, -3.038], [5.802, 4.873, -1.519], [2.89, 7.029, -1.519], [7.328, 10.013, -1.519], [1.364, 1.888, -1.519], [4.192, 3.996, -1.519], [4.5, 7.906, -1.519], [1.58, 3.888, -1.519], [7.111, 8.013, -1.519], [4.309, 0.045, -1.519], [4.382, 11.857, -1.519], [4.339, 10.824, 0.0], [4.352, 1.078, 0.0], [2.982, 4.062, 0.0], [5.709, 7.839, 0.0], [2.729, 9.947, 0.0], [5.962, 1.955, 0.0], [5.926, 9.839, 0.0], [2.766, 2.062, 0.0], [2.847, 5.996, 0.0], [5.844, 5.906, 0.0], [5.802, 4.873, 1.519], [2.89, 7.029, 1.519], [7.328, 10.013, 1.519], [1.364, 1.888, 1.519], [4.192, 3.996, 1.519], [4.5, 7.906, 1.519], [1.58, 3.888, 1.519], [7.111, 8.013, 1.519], [4.309, 0.045, 1.519], [4.382, 11.857, 1.519], [4.339, 10.824, 3.038], [4.352, 1.078, 3.038], [2.982, 4.062, 3.038], [5.709, 7.839, 3.038], [2.729, 9.947, 3.038], [5.962, 1.955, 3.038], [5.926, 9.839, 3.038], [2.766, 2.062, 3.038], [2.847, 5.996, 3.038], [5.844, 5.906, 3.038], [5.802, 4.873, 4.557], [2.89, 7.029, 4.557], [7.328, 10.013, 4.557], [1.364, 1.888, 4.557], [4.192, 3.996, 4.557], [4.5, 7.906, 4.557], [1.58, 3.888, 4.557], [7.111, 8.013, 4.557], [4.309, 0.045, 4.557], [4.382, 11.857, 4.557], [4.338, 10.814, 6.085], [4.333, 1.06, 6.082], [2.984, 4.098, 6.061], [5.701, 7.828, 6.099], [2.73, 9.932, 6.08], [5.929, 1.956, 6.022], [5.921, 9.823, 6.096], [2.758, 2.063, 6.048], [2.845, 6.025, 6.095], [5.855, 5.905, 6.097], [1.352, 1.888, 7.464], [7.331, 9.995, 7.591], [4.202, 4.026, 7.554], [1.584, 3.898, 7.576], [4.281, 0.011, 7.59], [2.888, 7.026, 7.648], [5.813, 4.901, 7.652], [4.365, 11.852, 7.605], [7.109, 8.023, 7.651], [4.521, 7.87, 7.656], [5.871, 1.976, 8.923], [2.762, 2.038, 8.968], [3.021, 4.054, 9.064], [4.323, 1.019, 9.141], [2.822, 5.963, 9.151], [2.734, 10.011, 9.14], [5.683, 7.807, 9.22], [4.338, 10.897, 9.199], [5.829, 5.847, 9.248], [5.894, 9.874, 9.211], [1.35, 1.884, 10.249], [7.324, 10.084, 10.587], [4.166, 3.801, 10.551], [7.126, 8.047, 10.622], [4.418, 7.913, 10.682], [1.49, 3.673, 10.625], [4.286, 0.116, 10.717], [1.403, 0.13, 10.685], [2.845, 6.938, 10.764], [5.734, 4.742, 10.764], [2.934, 4.692, 12.439], [5.692, 7.834, 12.629], [4.335, 1.287, 12.853], [4.565, 11.105, 12.854], [7.573, 10.132, 13.16], [5.802, 5.026, 13.259], [1.466, 2.48, 14.723], [2.994, 8.025, 14.921], [8.61, 11.8, 15.276], [1.382, 5.668, 15.533], [4.306, 4.721, 15.86], [5.776, 10.72, 15.927], [4.298, 1.706, 17.114], [5.617, 7.694, 17.113], [2.686, 6.605, 17.819], [1.318, 0.59, 17.76], [1.268, 3.731, 17.992], [2.711, 9.788, 17.767], [4.323, 4.722, 19.372], [5.84, 10.578, 19.488], [4.167, 8.045, 19.78], [2.927, 1.951, 19.754], [7.009, 6.831, 20.366], [5.658, 0.792, 20.394]]}}, {"contact_face": "(310)", "contact_strains_percent": [1.8, 0.9], "area_angstrom2": 69.1, "formula": "Au11Ga64O96Pb26", "electron_barrier_eV": 0.72, "hole_barrier_eV": 3.46, "interface_energy_J_per_m2": 1.37, "rough_electron_barriers_at_the_semiconductors_upper_and_lower_faces_from_the_field_in_its_middle_eV": [0.65, 0.79], "k_mesh": [6, 2, 1], "largest_force_eV_per_angstrom": 0.031, "relaxation_settled": true, "thickest_mixed_layer_angstrom": 0.0, "contact_atoms": 37, "contact_atoms_over_3.6_angstrom_from_the_semiconductors": 28, "structure_from_the_learned_potential": {"lattice_angstrom": [[5.808, 0.0, 0.0], [2.884, 11.902, 0.0], [1.488, -5.034, 39.99]], "species": ["Pb", "Pb", "Au", "Au", "Pb", "Pb", "Pb", "Pb", "Au", "Pb", "Pb", "Pb", "O", "Ga", "Ga", "O", "O", "O", "O", "O", "Ga", "Ga", "O", "Ga", "Ga", "O", "O", "Ga", "Ga", "O", "O", "O", "O", "Ga", "O", "O", "O", "Ga", "O", "O", "Ga", "Ga", "Ga", "Ga", "Ga", "Ga", "O", "O", "O", "O", "O", "O", "Ga", "Ga", "Ga", "Ga", "O", "O", "O", "O", "O", "O", "Ga", "Ga", "Ga", "Ga", "O", "O", "O", "O", "O", "O", "Ga", "Ga", "Ga", "Ga", "O", "O", "O", "O", "O", "O", "Ga", "Ga", "Ga", "Ga", "O", "O", "O", "O", "O", "O", "Ga", "Ga", "Ga", "Ga", "O", "O", "O", "O", "O", "O", "Ga", "Ga", "Ga", "Ga", "O", "O", "O", "O", "O", "O", "Ga", "Ga", "Ga", "Ga", "O", "O", "O", "O", "O", "O", "Ga", "Ga", "Ga", "Ga", "O", "O", "O", "O", "O", "O", "Ga", "Ga", "O", "O", "Ga", "O", "Ga", "O", "O", "O", "Ga", "Ga", "O", "O", "O", "O", "O", "Ga", "Ga", "O", "O", "O", "O", "Ga", "O", "Ga", "Ga", "Ga", "O", "O", "Ga", "Ga", "O", "O", "O", "O", "O", "Ga", "Ga", "O", "Pb", "Pb", "Pb", "Au", "Au", "Pb", "Pb", "Pb", "Pb", "Au", "Au", "Pb", "Pb", "Pb", "Pb", "Au", "Au", "Pb", "Pb", "Pb", "Pb", "Au", "Au", "Pb", "Pb"], "cartesian_positions_angstrom": [[5.778, 5.647, -16.118], [5.805, 9.66, -15.861], [4.367, 0.541, -15.768], [1.462, 0.5, -15.811], [2.903, 3.083, -15.288], [2.832, 7.428, -15.28], [2.886, 10.454, -13.976], [5.87, 2.184, -13.659], [5.9, 5.392, -13.296], [5.788, 11.99, -12.821], [5.652, 8.144, -12.616], [3.022, 4.704, -12.489], [7.376, 8.336, -11.024], [5.822, 4.858, -10.826], [2.935, 6.999, -10.858], [7.244, 11.834, -10.728], [1.499, 0.094, -10.719], [1.527, 3.708, -10.661], [4.518, 7.97, -10.648], [4.233, 3.942, -10.621], [7.4, 10.057, -10.353], [1.371, 1.879, -10.324], [5.885, 5.917, -9.253], [4.344, 0.98, -9.198], [4.396, 10.926, -9.202], [2.835, 6.041, -9.225], [5.916, 9.812, -9.142], [3.037, 4.091, -9.141], [5.582, 7.817, -9.08], [2.819, 2.046, -9.072], [2.846, 9.948, -9.005], [5.892, 1.938, -8.998], [7.084, 8.016, -7.674], [5.825, 4.897, -7.675], [1.591, 3.892, -7.653], [4.307, 0.007, -7.612], [4.418, 11.87, -7.608], [2.846, 7.001, -7.65], [4.194, 4.062, -7.613], [4.463, 7.875, -7.575], [7.356, 9.993, -7.507], [1.367, 1.9, -7.501], [4.357, 10.827, -6.08], [4.343, 1.064, -6.087], [2.997, 4.093, -6.067], [5.695, 7.808, -6.051], [2.76, 9.92, -6.051], [5.942, 1.966, -6.059], [5.931, 9.818, -6.095], [2.773, 2.078, -6.09], [2.825, 6.013, -6.1], [5.856, 5.891, -6.115], [5.802, 4.873, -4.557], [2.89, 7.029, -4.557], [7.328, 10.013, -4.557], [1.364, 1.888, -4.557], [4.192, 3.996, -4.557], [4.5, 7.906, -4.557], [1.58, 3.888, -4.557], [7.111, 8.013, -4.557], [4.309, 0.045, -4.557], [4.382, 11.857, -4.557], [4.339, 10.824, -3.038], [4.352, 1.078, -3.038], [2.982, 4.062, -3.038], [5.709, 7.839, -3.038], [2.729, 9.947, -3.038], [5.962, 1.955, -3.038], [5.926, 9.839, -3.038], [2.766, 2.062, -3.038], [2.847, 5.996, -3.038], [5.844, 5.906, -3.038], [5.802, 4.873, -1.519], [2.89, 7.029, -1.519], [7.328, 10.013, -1.519], [1.364, 1.888, -1.519], [4.192, 3.996, -1.519], [4.5, 7.906, -1.519], [1.58, 3.888, -1.519], [7.111, 8.013, -1.519], [4.309, 0.045, -1.519], [4.382, 11.857, -1.519], [4.339, 10.824, 0.0], [4.352, 1.078, 0.0], [2.982, 4.062, 0.0], [5.709, 7.839, 0.0], [2.729, 9.947, 0.0], [5.962, 1.955, 0.0], [5.926, 9.839, 0.0], [2.766, 2.062, 0.0], [2.847, 5.996, 0.0], [5.844, 5.906, 0.0], [5.802, 4.873, 1.519], [2.89, 7.029, 1.519], [7.328, 10.013, 1.519], [1.364, 1.888, 1.519], [4.192, 3.996, 1.519], [4.5, 7.906, 1.519], [1.58, 3.888, 1.519], [7.111, 8.013, 1.519], [4.309, 0.045, 1.519], [4.382, 11.857, 1.519], [4.339, 10.824, 3.038], [4.352, 1.078, 3.038], [2.982, 4.062, 3.038], [5.709, 7.839, 3.038], [2.729, 9.947, 3.038], [5.962, 1.955, 3.038], [5.926, 9.839, 3.038], [2.766, 2.062, 3.038], [2.847, 5.996, 3.038], [5.844, 5.906, 3.038], [5.802, 4.873, 4.557], [2.89, 7.029, 4.557], [7.328, 10.013, 4.557], [1.364, 1.888, 4.557], [4.192, 3.996, 4.557], [4.5, 7.906, 4.557], [1.58, 3.888, 4.557], [7.111, 8.013, 4.557], [4.309, 0.045, 4.557], [4.382, 11.857, 4.557], [4.35, 10.833, 6.087], [4.344, 1.065, 6.09], [2.98, 4.059, 6.034], [5.71, 7.844, 6.033], [2.735, 9.96, 6.092], [5.958, 1.938, 6.092], [5.934, 9.844, 6.104], [2.76, 2.056, 6.106], [2.839, 5.996, 6.09], [5.855, 5.91, 6.089], [7.351, 10.048, 7.595], [1.348, 1.849, 7.592], [4.476, 7.939, 7.548], [4.21, 3.976, 7.55], [2.879, 7.035, 7.601], [1.568, 3.861, 7.603], [5.809, 4.876, 7.602], [7.117, 8.047, 7.61], [4.408, 11.832, 7.649], [4.294, 0.059, 7.65], [2.985, 4.05, 8.99], [5.691, 7.862, 8.996], [5.858, 5.945, 9.114], [2.828, 5.976, 9.115], [5.965, 1.877, 9.136], [2.74, 10.004, 9.145], [2.765, 2.056, 9.187], [4.364, 10.855, 9.214], [4.335, 1.042, 9.215], [5.933, 9.838, 9.21], [4.273, 4.038, 10.491], [4.408, 7.884, 10.508], [1.538, 3.919, 10.583], [7.395, 10.024, 10.656], [7.148, 8.009, 10.619], [1.324, 1.864, 10.645], [5.825, 4.985, 10.698], [2.856, 6.923, 10.706], [4.271, 0.041, 10.804], [4.397, 11.824, 10.816], [2.999, 4.102, 11.812], [5.68, 7.792, 11.831], [5.846, 2.085, 12.05], [2.754, 9.838, 12.161], [2.811, 2.27, 12.158], [5.83, 6.022, 12.248], [2.88, 5.879, 12.244], [4.312, 1.089, 12.373], [4.327, 10.799, 12.395], [5.81, 9.574, 12.331], [1.16, 2.313, 13.975], [7.437, 9.73, 14.139], [1.456, 5.725, 14.308], [4.367, 11.521, 14.764], [4.27, 0.573, 14.828], [4.162, 3.558, 15.438], [4.367, 7.003, 15.695], [4.398, 9.924, 17.091], [1.524, 2.364, 17.273], [5.84, 4.98, 17.432], [2.876, 5.112, 17.609], [7.268, 7.828, 17.545], [4.41, -0.054, 17.705], [4.368, 2.878, 19.27], [4.426, 7.031, 19.398], [5.864, 9.926, 19.67], [2.908, 9.83, 19.642], [1.466, 0.705, 20.046], [1.436, 4.696, 20.248], [7.303, 7.783, 21.48], [7.271, 11.708, 21.802], [5.819, 2.626, 22.098], [2.91, 2.598, 22.042], [4.345, 5.37, 22.345], [4.388, 9.531, 22.416]]}, "structure_relaxed_in_r2scan": {"lattice_angstrom": [[5.808, 0.0, 0.0], [2.884, 11.902, 0.0], [1.557, -4.887, 40.045]], "species": ["Pb", "Pb", "Au", "Au", "Pb", "Pb", "Pb", "Pb", "Au", "Pb", "Pb", "Pb", "O", "Ga", "Ga", "O", "O", "O", "O", "O", "Ga", "Ga", "O", "Ga", "Ga", "O", "O", "Ga", "Ga", "O", "O", "O", "O", "Ga", "O", "O", "O", "Ga", "O", "O", "Ga", "Ga", "Ga", "Ga", "Ga", "Ga", "O", "O", "O", "O", "O", "O", "Ga", "Ga", "Ga", "Ga", "O", "O", "O", "O", "O", "O", "Ga", "Ga", "Ga", "Ga", "O", "O", "O", "O", "O", "O", "Ga", "Ga", "Ga", "Ga", "O", "O", "O", "O", "O", "O", "Ga", "Ga", "Ga", "Ga", "O", "O", "O", "O", "O", "O", "Ga", "Ga", "Ga", "Ga", "O", "O", "O", "O", "O", "O", "Ga", "Ga", "Ga", "Ga", "O", "O", "O", "O", "O", "O", "Ga", "Ga", "Ga", "Ga", "O", "O", "O", "O", "O", "O", "Ga", "Ga", "Ga", "Ga", "O", "O", "O", "O", "O", "O", "Ga", "Ga", "O", "O", "Ga", "O", "Ga", "O", "O", "O", "Ga", "Ga", "O", "O", "O", "O", "O", "Ga", "Ga", "O", "O", "O", "O", "Ga", "O", "Ga", "Ga", "Ga", "O", "O", "Ga", "Ga", "O", "O", "O", "O", "O", "Ga", "Ga", "O", "Pb", "Pb", "Pb", "Au", "Au", "Pb", "Pb", "Pb", "Pb", "Au", "Au", "Pb", "Pb", "Pb", "Pb", "Au", "Au", "Pb", "Pb", "Pb", "Pb", "Au", "Au", "Pb", "Pb"], "cartesian_positions_angstrom": [[5.754, 5.534, -16.005], [5.729, 9.769, -15.776], [4.34, 0.582, -16.044], [1.429, 0.603, -16.017], [2.922, 3.126, -15.464], [2.79, 7.534, -15.266], [2.905, 10.618, -14.086], [5.898, 2.197, -13.74], [5.894, 5.417, -13.197], [5.822, 12.149, -12.923], [5.649, 8.18, -12.639], [3.006, 4.704, -12.489], [7.333, 8.314, -10.947], [5.818, 4.847, -10.774], [2.933, 6.989, -10.867], [7.235, 11.819, -10.732], [1.518, 0.074, -10.724], [1.544, 3.719, -10.595], [4.498, 7.998, -10.637], [4.237, 3.91, -10.595], [7.41, 10.052, -10.348], [1.386, 1.866, -10.356], [5.875, 5.929, -9.216], [4.348, 0.973, -9.212], [4.404, 10.928, -9.208], [2.839, 6.029, -9.208], [5.93, 9.821, -9.101], [3.029, 4.079, -9.147], [5.585, 7.833, -9.102], [2.813, 2.026, -9.048], [2.849, 9.956, -8.988], [5.908, 1.917, -9.01], [7.089, 8.015, -7.634], [5.819, 4.903, -7.662], [1.586, 3.892, -7.611], [4.314, 0.01, -7.609], [4.416, 11.867, -7.601], [2.853, 6.998, -7.654], [4.193, 4.057, -7.601], [4.471, 7.873, -7.571], [7.358, 9.994, -7.513], [1.369, 1.894, -7.519], [4.356, 10.829, -6.089], [4.346, 1.062, -6.099], [2.992, 4.087, -6.084], [5.7, 7.816, -6.07], [2.756, 9.932, -6.038], [5.949, 1.952, -6.051], [5.934, 9.826, -6.07], [2.772, 2.071, -6.068], [2.83, 6.011, -6.09], [5.852, 5.896, -6.096], [5.802, 4.873, -4.557], [2.89, 7.029, -4.557], [7.328, 10.013, -4.557], [1.364, 1.888, -4.557], [4.192, 3.996, -4.557], [4.5, 7.906, -4.557], [1.58, 3.888, -4.557], [7.111, 8.013, -4.557], [4.309, 0.045, -4.557], [4.382, 11.857, -4.557], [4.339, 10.824, -3.038], [4.352, 1.078, -3.038], [2.982, 4.062, -3.038], [5.709, 7.839, -3.038], [2.729, 9.947, -3.038], [5.962, 1.955, -3.038], [5.926, 9.839, -3.038], [2.766, 2.062, -3.038], [2.847, 5.996, -3.038], [5.844, 5.906, -3.038], [5.802, 4.873, -1.519], [2.89, 7.029, -1.519], [7.328, 10.013, -1.519], [1.364, 1.888, -1.519], [4.192, 3.996, -1.519], [4.5, 7.906, -1.519], [1.58, 3.888, -1.519], [7.111, 8.013, -1.519], [4.309, 0.045, -1.519], [4.382, 11.857, -1.519], [4.339, 10.824, 0.0], [4.352, 1.078, 0.0], [2.982, 4.062, 0.0], [5.709, 7.839, 0.0], [2.729, 9.947, 0.0], [5.962, 1.955, 0.0], [5.926, 9.839, 0.0], [2.766, 2.062, 0.0], [2.847, 5.996, 0.0], [5.844, 5.906, 0.0], [5.802, 4.873, 1.519], [2.89, 7.029, 1.519], [7.328, 10.013, 1.519], [1.364, 1.888, 1.519], [4.192, 3.996, 1.519], [4.5, 7.906, 1.519], [1.58, 3.888, 1.519], [7.111, 8.013, 1.519], [4.309, 0.045, 1.519], [4.382, 11.857, 1.519], [4.339, 10.824, 3.038], [4.352, 1.078, 3.038], [2.982, 4.062, 3.038], [5.709, 7.839, 3.038], [2.729, 9.947, 3.038], [5.962, 1.955, 3.038], [5.926, 9.839, 3.038], [2.766, 2.062, 3.038], [2.847, 5.996, 3.038], [5.844, 5.906, 3.038], [5.802, 4.873, 4.557], [2.89, 7.029, 4.557], [7.328, 10.013, 4.557], [1.364, 1.888, 4.557], [4.192, 3.996, 4.557], [4.5, 7.906, 4.557], [1.58, 3.888, 4.557], [7.111, 8.013, 4.557], [4.309, 0.045, 4.557], [4.382, 11.857, 4.557], [4.344, 10.833, 6.096], [4.347, 1.064, 6.097], [2.977, 4.055, 6.051], [5.714, 7.848, 6.049], [2.726, 9.968, 6.083], [5.965, 1.929, 6.082], [5.93, 9.849, 6.076], [2.761, 2.052, 6.078], [2.839, 5.994, 6.076], [5.849, 5.909, 6.078], [7.34, 10.043, 7.61], [1.354, 1.852, 7.605], [4.477, 7.928, 7.538], [4.207, 3.982, 7.546], [2.879, 7.031, 7.597], [1.572, 3.866, 7.579], [5.808, 4.877, 7.604], [7.112, 8.038, 7.578], [4.396, 11.833, 7.641], [4.294, 0.057, 7.638], [2.982, 4.052, 9.008], [5.694, 7.859, 9.003], [5.849, 5.938, 9.103], [2.828, 5.978, 9.097], [5.964, 1.881, 9.125], [2.729, 9.997, 9.137], [2.762, 2.056, 9.144], [4.354, 10.849, 9.213], [4.336, 1.038, 9.212], [5.928, 9.835, 9.159], [4.258, 4.047, 10.493], [4.411, 7.88, 10.491], [1.542, 3.929, 10.553], [7.393, 10.01, 10.684], [7.136, 7.994, 10.573], [1.317, 1.87, 10.661], [5.819, 4.983, 10.703], [2.857, 6.925, 10.696], [4.274, 0.025, 10.77], [4.388, 11.83, 10.787], [2.984, 4.093, 11.832], [5.68, 7.798, 11.827], [5.832, 2.1, 12.039], [2.78, 9.81, 12.152], [2.789, 2.251, 12.116], [5.834, 6.031, 12.235], [2.878, 5.883, 12.223], [4.305, 1.071, 12.352], [4.344, 10.8, 12.38], [5.844, 9.587, 12.272], [1.134, 2.334, 14.004], [7.495, 9.655, 14.187], [1.51, 5.807, 14.319], [4.326, 11.528, 14.743], [4.231, 0.483, 14.76], [4.144, 3.546, 15.567], [4.384, 7.0, 15.816], [4.382, 9.954, 17.099], [1.481, 2.304, 17.356], [5.859, 4.98, 17.564], [2.864, 5.093, 17.669], [7.326, 7.783, 17.401], [4.4, 0.089, 17.656], [4.372, 2.884, 19.352], [4.423, 7.225, 19.25], [5.891, 10.023, 19.61], [2.907, 9.88, 19.63], [1.522, 0.809, 20.098], [1.447, 4.613, 20.351], [7.287, 7.807, 21.344], [7.286, 11.737, 21.697], [5.872, 2.584, 22.245], [2.928, 2.563, 22.176], [4.412, 5.335, 22.442], [4.416, 9.759, 22.402]]}}, {"contact_face": "(101)", "contact_strains_percent": [2.7, -2.9], "area_angstrom2": 69.1, "formula": "Au12Ga60O90Pb25", "electron_barrier_eV": 0.61, "hole_barrier_eV": 3.58, "interface_energy_J_per_m2": 1.38, "rough_electron_barriers_at_the_semiconductors_upper_and_lower_faces_from_the_field_in_its_middle_eV": [0.73, 0.49], "k_mesh": [6, 2, 1], "largest_force_eV_per_angstrom": 0.106, "relaxation_settled": true, "thickest_mixed_layer_angstrom": 0.0, "contact_atoms": 37, "contact_atoms_over_3.6_angstrom_from_the_semiconductors": 25, "structure_from_the_learned_potential": {"lattice_angstrom": [[5.808, 0.0, 0.0], [2.884, 11.902, 0.0], [1.977, 4.273, 38.458]], "species": ["Pb", "Pb", "Au", "Pb", "Pb", "Au", "Pb", "Au", "Au", "Pb", "Au", "Pb", "Pb", "O", "O", "Ga", "O", "Ga", "Ga", "O", "O", "Ga", "O", "Ga", "O", "O", "O", "O", "O", "Ga", "O", "Ga", "Ga", "O", "Ga", "O", "Ga", "Ga", "O", "O", "O", "O", "Ga", "Ga", "Ga", "Ga", "Ga", "O", "O", "O", "O", "O", "O", "Ga", "Ga", "Ga", "Ga", "O", "O", "O", "O", "O", "O", "Ga", "Ga", "Ga", "Ga", "O", "O", "O", "O", "O", "O", "Ga", "Ga", "Ga", "Ga", "O", "O", "O", "O", "O", "O", "Ga", "Ga", "Ga", "Ga", "O", "O", "O", "O", "O", "O", "Ga", "Ga", "Ga", "Ga", "O", "O", "O", "O", "O", "O", "Ga", "Ga", "Ga", "Ga", "O", "O", "O", "O", "O", "O", "Ga", "Ga", "Ga", "Ga", "O", "O", "O", "O", "O", "O", "Ga", "Ga", "Ga", "Ga", "O", "O", "O", "O", "O", "O", "Ga", "Ga", "O", "O", "Ga", "O", "O", "Ga", "O", "O", "O", "O", "Ga", "O", "Ga", "O", "Ga", "O", "O", "Ga", "Ga", "Ga", "O", "O", "O", "O", "O", "Ga", "Ga", "O", "Pb", "Pb", "Pb", "Au", "Pb", "Pb", "Pb", "Pb", "Au", "Au", "Pb", "Pb", "Pb", "Pb", "Au", "Au", "Pb", "Pb", "Pb", "Pb", "Au", "Au", "Pb", "Pb"], "cartesian_positions_angstrom": [[3.943, 6.659, -16.628], [5.536, 0.3, -15.888], [2.402, 9.131, -15.829], [1.143, 3.862, -15.641], [5.402, 10.227, -15.628], [4.057, 2.808, -15.526], [6.97, 6.759, -14.233], [3.973, 5.274, -14.185], [5.54, 2.205, -13.216], [4.097, 8.175, -13.219], [7.38, 9.704, -13.149], [3.067, 0.217, -12.566], [2.527, 3.502, -12.443], [6.859, 5.289, -11.586], [3.949, 6.826, -11.306], [6.024, 1.2, -11.01], [4.364, 11.752, -10.866], [5.136, 5.432, -10.851], [2.218, 6.48, -10.721], [3.924, 4.054, -10.635], [4.388, 0.104, -10.646], [7.3, 9.859, -10.635], [6.923, 7.928, -10.499], [4.297, 10.833, -9.269], [5.852, 9.814, -9.251], [5.789, 1.885, -9.237], [2.704, 9.908, -9.171], [5.627, 5.957, -9.12], [2.662, 2.123, -9.083], [4.128, 1.064, -9.063], [2.643, 5.863, -9.026], [5.825, 7.851, -8.951], [3.049, 3.984, -8.944], [4.344, 11.83, -7.709], [1.266, 1.867, -7.71], [4.486, 7.951, -7.606], [5.809, 4.889, -7.62], [2.916, 7.006, -7.611], [1.525, 3.854, -7.614], [4.248, 0.018, -7.575], [7.152, 8.041, -7.56], [4.232, 3.959, -7.509], [7.379, 10.032, -7.554], [4.361, 10.872, -6.112], [4.33, 1.096, -6.053], [2.962, 4.043, -6.022], [5.707, 7.847, -6.023], [2.763, 9.953, -6.079], [5.963, 1.918, -6.129], [5.929, 9.842, -6.113], [2.749, 2.061, -6.084], [2.86, 5.991, -6.086], [5.86, 5.92, -6.096], [5.802, 4.873, -4.557], [2.89, 7.029, -4.557], [7.328, 10.013, -4.557], [1.364, 1.888, -4.557], [4.192, 3.996, -4.557], [4.5, 7.906, -4.557], [1.58, 3.888, -4.557], [7.111, 8.013, -4.557], [4.309, 0.045, -4.557], [4.382, 11.857, -4.557], [4.339, 10.824, -3.038], [4.352, 1.078, -3.038], [2.982, 4.062, -3.038], [5.709, 7.839, -3.038], [2.729, 9.947, -3.038], [5.962, 1.955, -3.038], [5.926, 9.839, -3.038], [2.766, 2.062, -3.038], [2.847, 5.996, -3.038], [5.844, 5.906, -3.038], [5.802, 4.873, -1.519], [2.89, 7.029, -1.519], [7.328, 10.013, -1.519], [1.364, 1.888, -1.519], [4.192, 3.996, -1.519], [4.5, 7.906, -1.519], [1.58, 3.888, -1.519], [7.111, 8.013, -1.519], [4.309, 0.045, -1.519], [4.382, 11.857, -1.519], [4.339, 10.824, 0.0], [4.352, 1.078, 0.0], [2.982, 4.062, 0.0], [5.709, 7.839, 0.0], [2.729, 9.947, 0.0], [5.962, 1.955, 0.0], [5.926, 9.839, 0.0], [2.766, 2.062, 0.0], [2.847, 5.996, 0.0], [5.844, 5.906, 0.0], [5.802, 4.873, 1.519], [2.89, 7.029, 1.519], [7.328, 10.013, 1.519], [1.364, 1.888, 1.519], [4.192, 3.996, 1.519], [4.5, 7.906, 1.519], [1.58, 3.888, 1.519], [7.111, 8.013, 1.519], [4.309, 0.045, 1.519], [4.382, 11.857, 1.519], [4.339, 10.824, 3.038], [4.352, 1.078, 3.038], [2.982, 4.062, 3.038], [5.709, 7.839, 3.038], [2.729, 9.947, 3.038], [5.962, 1.955, 3.038], [5.926, 9.839, 3.038], [2.766, 2.062, 3.038], [2.847, 5.996, 3.038], [5.844, 5.906, 3.038], [5.802, 4.873, 4.557], [2.89, 7.029, 4.557], [7.328, 10.013, 4.557], [1.364, 1.888, 4.557], [4.192, 3.996, 4.557], [4.5, 7.906, 4.557], [1.58, 3.888, 4.557], [7.111, 8.013, 4.557], [4.309, 0.045, 4.557], [4.382, 11.857, 4.557], [4.343, 10.84, 6.094], [4.332, 1.076, 6.073], [2.991, 4.096, 6.046], [5.695, 7.814, 6.074], [2.74, 9.945, 6.072], [5.93, 1.98, 6.044], [5.913, 9.828, 6.099], [2.758, 2.08, 6.089], [2.841, 6.014, 6.114], [5.873, 5.892, 6.1], [1.333, 1.911, 7.5], [7.316, 10.004, 7.527], [4.238, 4.009, 7.554], [7.098, 8.017, 7.642], [5.85, 4.898, 7.648], [4.499, 7.846, 7.624], [4.264, 0.038, 7.599], [2.865, 7.016, 7.668], [4.379, 11.894, 7.627], [1.611, 3.885, 7.649], [5.834, 1.973, 8.983], [2.776, 9.985, 9.041], [3.13, 4.084, 9.058], [5.872, 9.864, 9.119], [5.653, 7.793, 9.161], [2.754, 2.112, 9.142], [4.277, 1.003, 9.172], [2.797, 5.962, 9.224], [5.842, 5.838, 9.227], [4.342, 10.919, 9.214], [1.253, 1.876, 10.348], [7.323, 10.004, 10.404], [7.112, 8.106, 10.572], [4.404, 7.931, 10.614], [4.163, 3.941, 10.639], [7.186, 11.861, 10.687], [1.452, 0.099, 10.735], [2.823, 6.995, 10.805], [5.74, 4.926, 10.894], [1.26, 3.546, 11.102], [5.582, 7.256, 12.512], [3.063, 3.676, 12.619], [2.995, 0.111, 12.654], [2.743, 6.441, 13.256], [8.059, 9.53, 13.287], [5.933, 1.34, 14.084], [5.962, 4.389, 15.316], [4.601, 10.152, 15.36], [3.071, 5.275, 15.742], [7.416, 11.252, 15.704], [3.104, 2.131, 16.011], [7.362, 7.896, 15.974], [0.283, 1.282, 17.54], [4.565, 7.212, 17.561], [4.64, 3.996, 17.966], [2.902, 9.807, 17.881], [1.699, 4.973, 18.506], [5.883, 10.905, 18.336], [3.075, 2.044, 19.756], [7.225, 7.947, 19.918], [6.066, 3.052, 20.345], [4.36, 8.876, 20.194], [4.445, 5.595, 20.857], [2.944, 11.682, 20.56]]}, "structure_relaxed_in_r2scan": {"lattice_angstrom": [[5.808, 0.0, 0.0], [2.884, 11.902, 0.0], [1.9, 4.454, 38.47]], "species": ["Pb", "Pb", "Au", "Pb", "Pb", "Au", "Pb", "Au", "Au", "Pb", "Au", "Pb", "Pb", "O", "O", "Ga", "O", "Ga", "Ga", "O", "O", "Ga", "O", "Ga", "O", "O", "O", "O", "O", "Ga", "O", "Ga", "Ga", "O", "Ga", "O", "Ga", "Ga", "O", "O", "O", "O", "Ga", "Ga", "Ga", "Ga", "Ga", "O", "O", "O", "O", "O", "O", "Ga", "Ga", "Ga", "Ga", "O", "O", "O", "O", "O", "O", "Ga", "Ga", "Ga", "Ga", "O", "O", "O", "O", "O", "O", "Ga", "Ga", "Ga", "Ga", "O", "O", "O", "O", "O", "O", "Ga", "Ga", "Ga", "Ga", "O", "O", "O", "O", "O", "O", "Ga", "Ga", "Ga", "Ga", "O", "O", "O", "O", "O", "O", "Ga", "Ga", "Ga", "Ga", "O", "O", "O", "O", "O", "O", "Ga", "Ga", "Ga", "Ga", "O", "O", "O", "O", "O", "O", "Ga", "Ga", "Ga", "Ga", "O", "O", "O", "O", "O", "O", "Ga", "Ga", "O", "O", "Ga", "O", "O", "Ga", "O", "O", "O", "O", "Ga", "O", "Ga", "O", "Ga", "O", "O", "Ga", "Ga", "Ga", "O", "O", "O", "O", "O", "Ga", "Ga", "O", "Pb", "Pb", "Pb", "Au", "Pb", "Pb", "Pb", "Pb", "Au", "Au", "Pb", "Pb", "Pb", "Pb", "Au", "Au", "Pb", "Pb", "Pb", "Pb", "Au", "Au", "Pb", "Pb"], "cartesian_positions_angstrom": [[4.166, 6.456, -16.528], [5.636, 0.25, -15.843], [2.734, 9.019, -15.836], [1.296, 3.906, -15.801], [5.575, 10.045, -15.646], [4.027, 2.77, -15.488], [7.101, 6.827, -14.488], [4.216, 5.158, -13.957], [5.418, 2.401, -13.131], [4.285, 8.076, -13.134], [7.627, 9.683, -13.132], [3.078, 0.091, -12.657], [2.466, 3.505, -12.411], [6.868, 5.298, -11.535], [3.956, 6.879, -11.178], [6.013, 1.217, -11.048], [4.368, 11.779, -10.862], [5.128, 5.425, -10.859], [2.209, 6.497, -10.69], [3.898, 4.072, -10.605], [4.389, 0.091, -10.661], [7.325, 9.866, -10.637], [6.912, 7.946, -10.489], [4.304, 10.859, -9.277], [5.861, 9.832, -9.214], [5.78, 1.88, -9.233], [2.718, 9.917, -9.157], [5.603, 5.957, -9.106], [2.662, 2.131, -9.053], [4.117, 1.055, -9.09], [2.6, 5.86, -8.987], [5.797, 7.852, -8.966], [3.05, 3.992, -8.93], [4.332, 11.842, -7.701], [1.236, 1.873, -7.732], [4.476, 7.945, -7.592], [5.806, 4.903, -7.617], [2.898, 7.01, -7.601], [1.517, 3.854, -7.581], [4.237, 0.02, -7.582], [7.13, 8.043, -7.549], [4.231, 3.966, -7.491], [7.367, 10.036, -7.575], [4.35, 10.876, -6.122], [4.325, 1.089, -6.068], [2.958, 4.033, -6.031], [5.702, 7.855, -6.04], [2.746, 9.969, -6.077], [5.964, 1.903, -6.116], [5.922, 9.85, -6.091], [2.75, 2.059, -6.049], [2.855, 5.988, -6.071], [5.854, 5.926, -6.081], [5.802, 4.873, -4.557], [2.89, 7.029, -4.557], [7.328, 10.013, -4.557], [1.364, 1.888, -4.557], [4.192, 3.996, -4.557], [4.5, 7.906, -4.557], [1.58, 3.888, -4.557], [7.111, 8.013, -4.557], [4.309, 0.045, -4.557], [4.382, 11.857, -4.557], [4.339, 10.824, -3.038], [4.352, 1.078, -3.038], [2.982, 4.062, -3.038], [5.709, 7.839, -3.038], [2.729, 9.947, -3.038], [5.962, 1.955, -3.038], [5.926, 9.839, -3.038], [2.766, 2.062, -3.038], [2.847, 5.996, -3.038], [5.844, 5.906, -3.038], [5.802, 4.873, -1.519], [2.89, 7.029, -1.519], [7.328, 10.013, -1.519], [1.364, 1.888, -1.519], [4.192, 3.996, -1.519], [4.5, 7.906, -1.519], [1.58, 3.888, -1.519], [7.111, 8.013, -1.519], [4.309, 0.045, -1.519], [4.382, 11.857, -1.519], [4.339, 10.824, 0.0], [4.352, 1.078, 0.0], [2.982, 4.062, 0.0], [5.709, 7.839, 0.0], [2.729, 9.947, 0.0], [5.962, 1.955, 0.0], [5.926, 9.839, 0.0], [2.766, 2.062, 0.0], [2.847, 5.996, 0.0], [5.844, 5.906, 0.0], [5.802, 4.873, 1.519], [2.89, 7.029, 1.519], [7.328, 10.013, 1.519], [1.364, 1.888, 1.519], [4.192, 3.996, 1.519], [4.5, 7.906, 1.519], [1.58, 3.888, 1.519], [7.111, 8.013, 1.519], [4.309, 0.045, 1.519], [4.382, 11.857, 1.519], [4.339, 10.824, 3.038], [4.352, 1.078, 3.038], [2.982, 4.062, 3.038], [5.709, 7.839, 3.038], [2.729, 9.947, 3.038], [5.962, 1.955, 3.038], [5.926, 9.839, 3.038], [2.766, 2.062, 3.038], [2.847, 5.996, 3.038], [5.844, 5.906, 3.038], [5.802, 4.873, 4.557], [2.89, 7.029, 4.557], [7.328, 10.013, 4.557], [1.364, 1.888, 4.557], [4.192, 3.996, 4.557], [4.5, 7.906, 4.557], [1.58, 3.888, 4.557], [7.111, 8.013, 4.557], [4.309, 0.045, 4.557], [4.382, 11.857, 4.557], [4.34, 10.836, 6.098], [4.335, 1.07, 6.082], [2.988, 4.09, 6.062], [5.698, 7.818, 6.091], [2.734, 9.952, 6.063], [5.933, 1.966, 6.032], [5.914, 9.829, 6.08], [2.757, 2.071, 6.067], [2.842, 6.01, 6.1], [5.861, 5.894, 6.09], [1.336, 1.907, 7.498], [7.315, 9.997, 7.543], [4.228, 4.019, 7.552], [7.101, 8.009, 7.615], [5.841, 4.903, 7.651], [4.496, 7.844, 7.619], [4.264, 0.028, 7.59], [2.867, 7.002, 7.668], [4.371, 11.886, 7.614], [1.604, 3.889, 7.62], [5.829, 1.961, 8.956], [2.769, 9.982, 9.042], [3.122, 4.068, 9.075], [5.881, 9.866, 9.104], [5.648, 7.804, 9.174], [2.742, 2.092, 9.089], [4.274, 0.995, 9.165], [2.803, 5.951, 9.211], [5.837, 5.854, 9.213], [4.342, 10.91, 9.206], [1.248, 1.875, 10.324], [7.329, 10.0, 10.43], [7.101, 8.1, 10.564], [4.403, 7.944, 10.614], [4.202, 3.891, 10.61], [7.163, 11.861, 10.676], [1.431, 0.1, 10.711], [2.822, 6.992, 10.793], [5.751, 4.924, 10.889], [1.32, 3.574, 10.993], [5.57, 7.222, 12.529], [3.099, 3.589, 12.601], [2.946, 0.073, 12.652], [2.741, 6.369, 13.21], [8.209, 9.613, 13.313], [5.858, 1.418, 14.052], [5.933, 4.286, 15.401], [4.658, 10.156, 15.513], [3.069, 5.246, 15.706], [7.499, 11.323, 15.7], [3.011, 2.133, 15.927], [7.444, 7.894, 15.852], [0.202, 1.419, 17.485], [4.591, 7.229, 17.506], [4.538, 4.001, 17.972], [2.77, 9.661, 17.9], [1.698, 4.977, 18.545], [6.009, 11.047, 18.383], [3.101, 2.07, 19.811], [7.273, 7.9, 19.987], [6.119, 3.165, 20.413], [4.564, 9.056, 20.032], [4.485, 5.617, 20.945], [3.053, 11.805, 20.511]]}}], "notes_on_the_results": {"notes": ["the valence edge is the highest level on the k-mesh, without spin–orbit coupling, so the gap and the hole barrier may be a little over this method's converged values"]}, "run_times": ["structure search with the learned potential PET-MAD, 3 runs (187 to 197 atoms): 794 to 995 s each on 16 vCPUs (AMD EPYC).", "r²SCAN relaxation, 3 runs (187 to 197 atoms): 401 to 902 s each on 16 vCPUs (Intel Xeon).", "r²SCAN single point (197 atoms): 1,946 s on 16 vCPUs (Intel Xeon).", "r²SCAN single point, 2 runs (187 to 197 atoms): 207 to 544 s each on 16 vCPUs (Intel Xeon)."]}